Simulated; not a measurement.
{"formula": "C14H28N12O10", "space_group": "P-1", "property": "band gap", "method": {"name": "HSE06, without phonons or spin–orbit coupling, but for the values that name the coupling", "program": "dft", "known_error": "In our tests on crystals of molecules or rare-gas atoms, HSE06's gap was 2 to 4.6 eV narrower than our G₀W₀'s and 3.8 narrower than one measured band gap, though 0.3 above one edge of absorption."}, "notes": ["HSE06's band edges were sought on its k-mesh, at points where the ground state's bands lie at or near their edges, and where its own levels pointed to a narrower gap. So a place that symmetry doesn't fix is usually taken from those bands, and is only rough.", "Coordinates of k are in the reciprocal axes of the conventional cell."], "structure": {"cell": {"a": 6.912, "b": 7.775, "c": 9.535, "alpha": 88.04, "beta": 84.09, "gamma": 91.72}, "sites": [["C", "2i", 0.0564, 0.3989, 0.3156], ["C", "2i", 0.0651, 0.0545, 0.7056], ["C", "2i", 0.0862, 0.4583, 0.4605], ["C", "2i", 0.2593, 0.0591, 0.8944], ["C", "2i", 0.2748, 0.643, 0.035], ["C", "2i", 0.3547, 0.9212, 0.6938], ["C", "2i", 0.4194, 0.5289, 0.9574], ["H", "2i", 0.0003, 0.185, 0.8937], ["H", "2i", 0.1046, 0.5986, 0.8388], ["H", "2i", 0.1302, 0.3457, 0.5194], ["H", "2i", 0.1316, 0.9301, 0.4413], ["H", "2i", 0.1914, 0.8297, 0.2775], ["H", "2i", 0.2147, 0.5461, 0.4464], ["H", "2i", 0.1824, 0.1843, 0.0762], ["H", "2i", 0.3386, 0.4181, 0.9228], ["H", "2i", 0.3606, 0.4227, 0.6574], ["H", "2i", 0.3987, 0.0762, 0.0739], ["H", "2i", 0.3917, 0.2057, 0.3317], ["H", "2i", 0.4731, 0.7871, 0.5246], ["H", "2i", 0.4807, 0.6003, 0.8612], ["H", "2i", 0.475, 0.6664, 0.2708], ["O", "2i", 0.0989, 0.5471, 0.7389], ["O", "2i", 0.1211, 0.6776, 0.9774], ["O", "2i", 0.1738, 0.3062, 0.2521], ["O", "2i", 0.3092, 0.7011, 0.151], ["O", "2i", 0.4559, 0.3349, 0.6443], ["N", "2i", 0.0966, 0.1077, 0.8365], ["N", "2i", 0.0989, 0.8994, 0.3426], ["N", "2i", 0.1933, 0.9605, 0.6317], ["N", "2i", 0.2791, 0.1076, 0.0236], ["N", "2i", 0.3915, 0.9662, 0.8243], ["N", "2i", 0.4878, 0.8292, 0.6227]], "relaxed_in": "r²SCAN+rVV10", "starting_structure": "a measured one from the Crystallography Open Database"}, "values": {"band_gap_eV": 5.69, "gap_type": "indirect, but nearly direct", "valence_top_at": "near k = (0.19, −0.33, 0.04)", "conduction_bottom_at": "Γ", "least_direct_gap_eV": 5.71, "least_direct_gap_at": "Γ", "band_gap_with_spin_orbit_eV": 5.69}, "ground_state": {"method": "r²SCAN+rVV10", "program": "dft", "energy_above_hull_meV_per_atom": 69, "band_gap_eV": 4.71, "magnetic_order": "none"}, "notes_on_the_results": {"notes": ["Spin–orbit coupling doesn't change the gap in r²SCAN on this structure, and so is taken not to change HSE06's.", "The remaining notes are on the crystal's structure and ground state.", "Its volume ends 8% smaller than in the measured structure from which it began. The calculation leaves out thermal and zero-point expansion."]}, "run_times": {"this_property": ["HSE06 single point with band energies (64 atoms, 12 k-points, bands at 7 k-points): 25 s on 16 vCPUs (AMD EPYC).", "r²SCAN single point, 2 runs (64 atoms): 12 s (24 k-points) and 28 s (80 k-points) on 16 vCPUs (Intel Xeon).", "r²SCAN single point with band energies, 2 runs (64 atoms, 24 k-points): 7 s (bands at 22 k-points) and 44 s (bands at 107 k-points) on 16 vCPUs.", "r²SCAN+SOC single point with band energies (64 atoms, 24 k-points, with a search for the band edges over many further k-points): 19 s on 16 vCPUs (AMD EPYC).", "Together these used 36 vCPU-minutes.", "Of these, the runs added for a study of the band edges with spin–orbit coupling (methods run: r²SCAN, r²SCAN+SOC) used 29 vCPU-minutes.", "A calculation may also rest on runs that weren't added for it."]}}